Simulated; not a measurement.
{"material": "amorphous Si₀.₇Nb₀.₃O₁.₈₄N₀.₂ on 4H-SiC", "family": "amorphous insulators on GaN and silicon carbide", "design": {"channel": "4H-SiC", "host": "Si", "guest": "Nb", "share": 0.3, "nitrogen": 0.1}, "what": "one periodic stack of amorphous Si₀.₇Nb₀.₃O₁.₈₄N₀.₂ and 4H-SiC(0001), with two interfaces", "formula": "Nb10C120H24N8O73Si144", "method": "Quenched from the melt with the learned potential PET-MAD, and partly relaxed in r²SCAN with the channel's inner planes held. The barriers use this stack's line-up, HSE06 edges for the channel, and dielectric-dependent PBE0 edges for the vibrating glass. The channel is two mirrored halves, whose backs are capped with hydrogen and face each other across a gap.", "check_against_measurements": {"summary": "Barriers for holes were compared with 18 photoemission values from three groups, mostly of simple oxides on GaN. A change of insulator within one group's values was 0.63 eV off, against 1.03 eV for predicting no change, but among the metal oxides alone it was hardly better than predicting no change. Barriers for electrons failed the same check (1.6 eV off, no better than no change), and oxynitrides, the interface's own dipole and the other properties are unchecked.", "properties": {"barrier for holes": {"bar": "missed, with an error in a change of 0.63 eV, where 0.5 was allowed and predicting no change gives 1.03", "least_change_taken_as_resolved": "0.65 eV"}}, "failed": {"barrier for electrons": "an error in a change of 1.63 eV, against a bar of 0.50 and 1.60 for predicting no change"}}, "known_limit": "Against 12 measured cases on GaN and SiC, ten of this method's conduction edges were within about 0.8 eV, as often high as low. MgO's was about 3 eV too low, and that of an oxide of Al and Ti 1.5 eV too high. So a change in the barrier for electrons between insulators was no better than predicting none.", "caveats": ["By our own rule, a cell is partly crystallised if its cations' strongest Bragg peak is over half a perfect crystal's. Glassy ones have 0.15 to 0.4 of it, and some lie between.", "The hybrid's gaps of these glasses can miss those of real films by about 2 eV either way. Silica's is 9.9 eV against a measured 8.9 (Afanas'ev and Stesmans, 2000), and MgO's barriers on GaN are 2.3 eV for holes and 0.1 for electrons, against a measured 1.2 and 2.8 (Supardan and colleagues, 2019)."], "against_photoemission": "This very pair wasn't compared. In the check's SiO₂ on 4H-SiC, the insulator's conduction edge over the channel's valence edge is 0.13 eV above one group's measured value, and the barrier for holes is 0.88 eV above one group's measured value. Nitrogen moves the valence edge, and this design may miss by another amount.", "quench_ps": 13.8, "partly_crystallised": false, "strongest_bragg_peak_of_the_cations": 0.223, "barriers_ev": {"electrons": 0.241, "holes": 2.537}, "r2scan_gap_at_one_k_point_ev": 2.241, "largest_force_left_ev_angstrom": 0.137, "structure_from_learned_potential": {"lattice_angstrom": [[9.228, 5.328, 0.0], [-9.228, 5.328, 0.0], [0.0, 0.0, 46.063]], "sites_fractional": [["Si", 0.9972, 0.4947, 0.5944], ["Si", 0.1586, 0.8239, 0.5963], ["Si", 0.0001, 0.0077, 0.5956], ["Si", 0.168, 0.3343, 0.5924], ["Si", 0.3314, 0.6712, 0.5948], ["Si", 0.326, 0.1661, 0.5961], ["Si", 0.5001, 0.5066, 0.595], ["Si", 0.6658, 0.8365, 0.5919], ["Si", 0.4985, 0.0036, 0.5945], ["Si", 0.6616, 0.3365, 0.5983], ["Si", 0.8293, 0.6702, 0.5955], ["Si", 0.8325, 0.17, 0.5944], ["C", 0.1624, 0.6633, 0.5808], ["C", 0.3269, 0.9976, 0.5829], ["C", 0.1659, 0.1669, 0.5798], ["C", 0.3345, 0.5057, 0.5813], ["C", 0.4979, 0.8367, 0.5807], ["C", 0.4961, 0.3343, 0.5833], ["C", 0.6657, 0.668, 0.5795], ["C", 0.8331, 0.0042, 0.5809], ["C", 0.6651, 0.1722, 0.582], ["C", 0.8302, 0.501, 0.5832], ["C", 0.9981, 0.8359, 0.583], ["C", 0.9991, 0.3324, 0.5799], ["Si", 0.1658, 0.6659, 0.5402], ["Si", 0.3315, 0.9993, 0.541], ["Si", 0.1666, 0.1662, 0.5398], ["Si", 0.334, 0.5015, 0.5402], ["Si", 0.4993, 0.8338, 0.54], ["Si", 0.4994, 0.3333, 0.5412], ["Si", 0.6666, 0.6664, 0.5396], ["Si", 0.8339, 0.0012, 0.5401], ["Si", 0.6665, 0.1684, 0.5407], ["Si", 0.8322, 0.4998, 0.5411], ["Si", 0.9998, 0.8339, 0.541], ["Si", 0.9998, 0.333, 0.5397], ["C", 0.1667, 0.5, 0.5267], ["C", 0.3333, 0.8333, 0.5267], ["C", 0.1667, 1.0, 0.5267], ["C", 0.3333, 0.3333, 0.5267], ["C", 0.5, 0.6667, 0.5267], ["C", 0.5, 0.1667, 0.5267], ["C", 0.6667, 0.5, 0.5267], ["C", 0.8333, 0.8333, 0.5267], ["C", 0.6667, 1.0, 0.5267], ["C", 0.8333, 0.3333, 0.5267], ["C", 0.0, 0.6667, 0.5267], ["C", 0.0, 0.1667, 0.5267], ["Si", 0.1667, 0.5, 0.4856], ["Si", 0.3333, 0.8333, 0.4856], ["Si", 0.1667, 1.0, 0.4856], ["Si", 0.3333, 0.3333, 0.4856], ["Si", 0.5, 0.6667, 0.4856], ["Si", 0.5, 0.1667, 0.4856], ["Si", 0.6667, 0.5, 0.4856], ["Si", 0.8333, 0.8333, 0.4856], ["Si", 0.6667, 1.0, 0.4856], ["Si", 0.8333, 0.3333, 0.4856], ["Si", 0.0, 0.6667, 0.4856], ["Si", 0.0, 0.1667, 0.4856], ["C", 0.1667, 0.6667, 0.4719], ["C", 0.3333, 0.0, 0.4719], ["C", 0.1667, 0.1667, 0.4719], ["C", 0.3333, 0.5, 0.4719], ["C", 0.5, 0.8333, 0.4719], ["C", 0.5, 0.3333, 0.4719], ["C", 0.6667, 0.6667, 0.4719], ["C", 0.8333, 0.0, 0.4719], ["C", 0.6667, 0.1667, 0.4719], ["C", 0.8333, 0.5, 0.4719], ["C", 0.0, 0.8333, 0.4719], ["C", 0.0, 0.3333, 0.4719], ["Si", 0.1667, 0.6667, 0.4309], ["Si", 0.3333, 0.0, 0.4309], ["Si", 0.1667, 0.1667, 0.4309], ["Si", 0.3333, 0.5, 0.4309], ["Si", 0.5, 0.8333, 0.4309], ["Si", 0.5, 0.3333, 0.4309], ["Si", 0.6667, 0.6667, 0.4309], ["Si", 0.8333, 0.0, 0.4309], ["Si", 0.6667, 0.1667, 0.4309], ["Si", 0.8333, 0.5, 0.4309], ["Si", 0.0, 0.8333, 0.4309], ["Si", 0.0, 0.3333, 0.4309], ["C", 1.0, 0.5, 0.4174], ["C", 0.1667, 0.8333, 0.4174], ["C", 0.0, 0.0, 0.4174], ["C", 0.1667, 0.3333, 0.4174], ["C", 0.3333, 0.6667, 0.4174], ["C", 0.3333, 0.1667, 0.4174], ["C", 0.5, 0.5, 0.4174], ["C", 0.6667, 0.8333, 0.4174], ["C", 0.5, 1.0, 0.4174], ["C", 0.6667, 0.3333, 0.4174], ["C", 0.8333, 0.6667, 0.4174], ["C", 0.8333, 0.1667, 0.4174], ["Si", 1.0, 0.5, 0.3763], ["Si", 0.1667, 0.8333, 0.3763], ["Si", 0.0, 0.0, 0.3763], ["Si", 0.1667, 0.3333, 0.3763], ["Si", 0.3333, 0.6667, 0.3763], ["Si", 0.3333, 0.1667, 0.3763], ["Si", 0.5, 0.5, 0.3763], ["Si", 0.6667, 0.8333, 0.3763], ["Si", 0.5, 1.0, 0.3763], ["Si", 0.6667, 0.3333, 0.3763], ["Si", 0.8333, 0.6667, 0.3763], ["Si", 0.8333, 0.1667, 0.3763], ["C", 0.1667, 0.6667, 0.3626], ["C", 0.3333, 0.0, 0.3626], ["C", 0.1667, 0.1667, 0.3626], ["C", 0.3333, 0.5, 0.3626], ["C", 0.5, 0.8333, 0.3626], ["C", 0.5, 0.3333, 0.3626], ["C", 0.6667, 0.6667, 0.3626], ["C", 0.8333, 0.0, 0.3626], ["C", 0.6667, 0.1667, 0.3626], ["C", 0.8333, 0.5, 0.3626], ["C", 0.0, 0.8333, 0.3626], ["C", 0.0, 0.3333, 0.3626], ["H", 0.1667, 0.6667, 0.3394], ["H", 0.3333, 0.0, 0.3394], ["H", 0.1667, 0.1667, 0.3394], ["H", 0.3333, 0.5, 0.3394], ["H", 0.5, 0.8333, 0.3394], ["H", 0.5, 0.3333, 0.3394], ["H", 0.6667, 0.6667, 0.3394], ["H", 0.8333, 0.0, 0.3394], ["H", 0.6667, 0.1667, 0.3394], ["H", 0.8333, 0.5, 0.3394], ["H", 0.0, 0.8333, 0.3394], ["H", 0.0, 0.3333, 0.3394], ["Si", 0.0007, 0.5016, 0.0009], ["Si", 0.1709, 0.8329, 0.0009], ["Si", 0.009, 0.0014, 0.9998], ["Si", 0.1691, 0.3349, 0.0022], ["Si", 0.3294, 0.658, 0.9988], ["Si", 0.3327, 0.17, 0.0019], ["Si", 0.5043, 0.498, 0.0014], ["Si", 0.6716, 0.8318, 0.9971], ["Si", 0.4973, 0.0028, 0.9993], ["Si", 0.671, 0.3357, 0.9996], ["Si", 0.8366, 0.6706, 0.9995], ["Si", 0.8366, 0.1739, 0.9977], ["C", 0.1686, 0.6655, 0.0138], ["C", 0.3332, 0.0017, 0.0145], ["C", 0.1666, 0.168, 0.0153], ["C", 0.3378, 0.5003, 0.0146], ["C", 0.5005, 0.8319, 0.0101], ["C", 0.5038, 0.3321, 0.0141], ["C", 0.6695, 0.6686, 0.0136], ["C", 0.8371, 0.0029, 0.0104], ["C", 0.6678, 0.1666, 0.0127], ["C", 0.8345, 0.5032, 0.0138], ["C", 0.0034, 0.8334, 0.0138], ["C", 0.0006, 0.3346, 0.0141], ["Si", 0.167, 0.6663, 0.0548], ["Si", 0.3334, 0.0004, 0.055], ["Si", 0.1661, 0.1665, 0.0554], ["Si", 0.3343, 0.5005, 0.0551], ["Si", 0.5002, 0.8328, 0.0534], ["Si", 0.5011, 0.333, 0.055], ["Si", 0.6673, 0.6674, 0.0545], ["Si", 0.8338, 0.0008, 0.0534], ["Si", 0.6669, 0.1666, 0.0541], ["Si", 0.8333, 0.5008, 0.0547], ["Si", 0.0005, 0.8332, 0.0547], ["Si", 0.9994, 0.3331, 0.0548], ["C", 0.1667, 0.5, 0.0682], ["C", 0.3333, 0.8333, 0.0682], ["C", 0.1667, 1.0, 0.0682], ["C", 0.3333, 0.3333, 0.0682], ["C", 0.5, 0.6667, 0.0682], ["C", 0.5, 0.1667, 0.0682], ["C", 0.6667, 0.5, 0.0682], ["C", 0.8333, 0.8333, 0.0682], ["C", 0.6667, 1.0, 0.0682], ["C", 0.8333, 0.3333, 0.0682], ["C", 0.0, 0.6667, 0.0682], ["C", 0.0, 0.1667, 0.0682], ["Si", 0.1667, 0.5, 0.1093], ["Si", 0.3333, 0.8333, 0.1093], ["Si", 0.1667, 1.0, 0.1093], ["Si", 0.3333, 0.3333, 0.1093], ["Si", 0.5, 0.6667, 0.1093], ["Si", 0.5, 0.1667, 0.1093], ["Si", 0.6667, 0.5, 0.1093], ["Si", 0.8333, 0.8333, 0.1093], ["Si", 0.6667, 1.0, 0.1093], ["Si", 0.8333, 0.3333, 0.1093], ["Si", 0.0, 0.6667, 0.1093], ["Si", 0.0, 0.1667, 0.1093], ["C", 0.1667, 0.6667, 0.123], ["C", 0.3333, 0.0, 0.123], ["C", 0.1667, 0.1667, 0.123], ["C", 0.3333, 0.5, 0.123], ["C", 0.5, 0.8333, 0.123], ["C", 0.5, 0.3333, 0.123], ["C", 0.6667, 0.6667, 0.123], ["C", 0.8333, 0.0, 0.123], ["C", 0.6667, 0.1667, 0.123], ["C", 0.8333, 0.5, 0.123], ["C", 0.0, 0.8333, 0.123], ["C", 0.0, 0.3333, 0.123], ["Si", 0.1667, 0.6667, 0.164], ["Si", 0.3333, 0.0, 0.164], ["Si", 0.1667, 0.1667, 0.164], ["Si", 0.3333, 0.5, 0.164], ["Si", 0.5, 0.8333, 0.164], ["Si", 0.5, 0.3333, 0.164], ["Si", 0.6667, 0.6667, 0.164], ["Si", 0.8333, 0.0, 0.164], ["Si", 0.6667, 0.1667, 0.164], ["Si", 0.8333, 0.5, 0.164], ["Si", 0.0, 0.8333, 0.164], ["Si", 0.0, 0.3333, 0.164], ["C", 1.0, 0.5, 0.1775], ["C", 0.1667, 0.8333, 0.1775], ["C", 0.0, 0.0, 0.1775], ["C", 0.1667, 0.3333, 0.1775], ["C", 0.3333, 0.6667, 0.1775], ["C", 0.3333, 0.1667, 0.1775], ["C", 0.5, 0.5, 0.1775], ["C", 0.6667, 0.8333, 0.1775], ["C", 0.5, 1.0, 0.1775], ["C", 0.6667, 0.3333, 0.1775], ["C", 0.8333, 0.6667, 0.1775], ["C", 0.8333, 0.1667, 0.1775], ["Si", 1.0, 0.5, 0.2186], ["Si", 0.1667, 0.8333, 0.2186], ["Si", 0.0, 0.0, 0.2186], ["Si", 0.1667, 0.3333, 0.2186], ["Si", 0.3333, 0.6667, 0.2186], ["Si", 0.3333, 0.1667, 0.2186], ["Si", 0.5, 0.5, 0.2186], ["Si", 0.6667, 0.8333, 0.2186], ["Si", 0.5, 1.0, 0.2186], ["Si", 0.6667, 0.3333, 0.2186], ["Si", 0.8333, 0.6667, 0.2186], ["Si", 0.8333, 0.1667, 0.2186], ["C", 0.1667, 0.6667, 0.2323], ["C", 0.3333, 0.0, 0.2323], ["C", 0.1667, 0.1667, 0.2323], ["C", 0.3333, 0.5, 0.2323], ["C", 0.5, 0.8333, 0.2323], ["C", 0.5, 0.3333, 0.2323], ["C", 0.6667, 0.6667, 0.2323], ["C", 0.8333, 0.0, 0.2323], ["C", 0.6667, 0.1667, 0.2323], ["C", 0.8333, 0.5, 0.2323], ["C", 0.0, 0.8333, 0.2323], ["C", 0.0, 0.3333, 0.2323], ["H", 0.1667, 0.6667, 0.2556], ["H", 0.3333, 0.0, 0.2556], ["H", 0.1667, 0.1667, 0.2556], ["H", 0.3333, 0.5, 0.2556], ["H", 0.5, 0.8333, 0.2556], ["H", 0.5, 0.3333, 0.2556], ["H", 0.6667, 0.6667, 0.2556], ["H", 0.8333, 0.0, 0.2556], ["H", 0.6667, 0.1667, 0.2556], ["H", 0.8333, 0.5, 0.2556], ["H", 0.0, 0.8333, 0.2556], ["H", 0.0, 0.3333, 0.2556], ["Si", 0.9158, 0.4105, 0.8825], ["O", 0.2528, 0.1922, 0.8748], ["O", 0.6521, 0.3443, 0.6344], ["O", 0.1011, 0.0341, 0.6852], ["Si", 0.7685, 0.7518, 0.9408], ["O", 0.5227, 0.5391, 0.6304], ["O", 0.1909, 0.1582, 0.7633], ["O", 0.2127, 0.5891, 0.8226], ["Si", 0.8438, 0.3581, 0.9494], ["Si", 0.2281, 0.7241, 0.6526], ["Si", 0.2052, 0.1176, 0.7965], ["O", 0.2407, 0.7033, 0.7737], ["O", 0.8841, 0.6848, 0.7058], ["Nb", 0.42, 0.158, 0.8945], ["Si", 0.4539, 0.5651, 0.7279], ["O", 0.8521, 0.3984, 0.9155], ["N", 0.6296, 0.6213, 0.7343], ["N", 0.2724, 0.0231, 0.9232], ["Si", 0.6611, 0.3194, 0.6697], ["O", 0.2571, 0.259, 0.8168], ["O", 0.0369, 0.2987, 0.6704], ["O", 0.87, 0.8555, 0.9146], ["O", 0.9865, 0.4913, 0.9654], ["O", 0.1327, 0.1764, 0.9231], ["Si", 0.5718, 0.7936, 0.6913], ["O", 0.933, 0.2694, 0.8778], ["O", 0.6487, 0.8169, 0.7751], ["O", 0.7955, 0.4201, 0.8615], ["O", 0.076, 0.5435, 0.8721], ["O", 0.4732, 0.0098, 0.9643], ["O", 0.6542, 0.6169, 0.9207], ["O", 0.0767, 0.3214, 0.7763], ["Si", 0.2378, 0.4745, 0.9436], ["O", 0.9919, 0.4687, 0.6296], ["O", 0.9782, 0.0706, 0.8719], ["N", 0.4107, 0.6431, 0.7015], ["O", 0.501, 0.016, 0.6292], ["N", 0.3849, 0.9919, 0.863], ["N", 0.656, 0.9018, 0.8869], ["Si", 0.4836, 0.9961, 0.6639], ["O", 0.5533, 0.1033, 0.9042], ["O", 0.3197, 0.8722, 0.6719], ["Nb", 0.102, 0.5039, 0.7656], ["Nb", 0.4506, 0.0644, 0.8273], ["N", 0.3033, 0.4543, 0.7443], ["O", 0.8401, 0.2094, 0.9621], ["O", 0.7721, 0.4977, 0.7502], ["Si", 0.7363, 0.553, 0.7196], ["O", 0.3704, 0.4899, 0.9235], ["O", 0.1894, 0.8326, 0.9656], ["O", 0.7305, 0.8808, 0.8351], ["Si", 0.8214, 0.5379, 0.784], ["O", 0.9485, 0.4957, 0.7865], ["O", 0.6641, 0.7253, 0.6756], ["Si", 0.5095, 0.4762, 0.9318], ["O", 0.1604, 0.8878, 0.7332], ["O", 0.2878, 0.3532, 0.6806], ["O", 0.3353, 0.0797, 0.7978], ["O", 0.8378, 0.1856, 0.6298], ["Si", 0.7163, 0.807, 0.7445], ["O", 0.366, 0.7128, 0.8674], ["Nb", 0.1073, 0.2676, 0.8902], ["Si", 0.1625, 0.2831, 0.751], ["O", 0.0136, 0.0367, 0.6304], ["O", 0.3173, 0.1797, 0.9669], ["O", 0.6508, 0.196, 0.8272], ["O", 0.6969, 0.3472, 0.964], ["O", 0.8061, 0.6764, 0.631], ["O", 0.1155, 0.4156, 0.9184], ["O", 0.9131, 0.7925, 0.8495], ["Si", 0.3273, 0.9223, 0.9439], ["O", 0.4947, 0.3348, 0.9157], ["O", 0.039, 0.9987, 0.9648], ["O", 0.661, 0.8779, 0.7205], ["O", 0.5346, 0.1547, 0.6776], ["N", 0.4901, 0.2922, 0.8495], ["O", 0.3284, 0.69, 0.6302], ["Si", 0.3314, 0.3117, 0.8487], ["O", 0.6535, 0.4301, 0.6942], ["O", 0.4988, 0.6015, 0.8204], ["O", 0.158, 0.5869, 0.6746], ["O", 0.6683, 0.8272, 0.6269], ["Nb", 0.1908, 0.4479, 0.6975], ["O", 0.0812, 0.2535, 0.7207], ["Si", 0.9944, 0.8156, 0.8188], ["O", 0.8402, 0.6883, 0.9639], ["Nb", 0.571, 0.7834, 0.8132], ["O", 0.58, 0.9259, 0.6735], ["O", 0.5141, 0.4857, 0.9667], ["O", 0.1794, 0.3289, 0.627], ["Nb", 0.8319, 0.891, 0.875], ["O", 0.4231, 0.8659, 0.8127], ["Si", 0.6663, 0.3542, 0.8379], ["Si", 0.1826, 0.09, 0.9441], ["O", 0.1389, 0.7943, 0.8195], ["O", 0.7001, 0.4477, 0.8082], ["Nb", 0.4816, 0.893, 0.8891], ["O", 0.8901, 0.7071, 0.7929], ["O", 0.3066, 0.1665, 0.6321], ["O", 0.1774, 0.3431, 0.9672], ["O", 0.3659, 0.8229, 0.9233], ["Nb", 0.0214, 0.8861, 0.7147], ["Si", 0.6659, 0.6881, 0.642], ["Si", 0.2463, 0.7409, 0.8079], ["O", 0.8196, 0.3375, 0.6743], ["Nb", 0.1682, 0.1866, 0.6557], ["O", 0.8902, 0.8885, 0.7436], ["Si", 0.9265, 0.326, 0.651], ["Si", 0.2253, 0.5606, 0.8576], ["N", 0.2525, 0.4145, 0.862], ["O", 0.0714, 0.4984, 0.7275], ["O", 0.3006, 0.6213, 0.9637], ["O", 0.1394, 0.7795, 0.6312], ["O", 0.6898, 0.8201, 0.9615], ["O", 0.0563, 0.9807, 0.8075]]}, "structure_after_r2scan": {"lattice_angstrom": [[9.228, 5.328, 0.0], [-9.228, 5.328, 0.0], [0.0, 0.0, 46.063]], "sites_fractional": [["Si", 0.9956, 0.4924, 0.5945], ["Si", 0.1578, 0.8214, 0.5966], ["Si", 0.998, 0.0045, 0.5952], ["Si", 0.1665, 0.3318, 0.5931], ["Si", 0.3299, 0.6686, 0.5948], ["Si", 0.3249, 0.1634, 0.5963], ["Si", 0.499, 0.5053, 0.5956], ["Si", 0.6641, 0.8346, 0.5925], ["Si", 0.498, 0.0004, 0.5951], ["Si", 0.6601, 0.3341, 0.5984], ["Si", 0.8278, 0.6687, 0.5961], ["Si", 0.8308, 0.1675, 0.5942], ["C", 0.161, 0.6612, 0.5809], ["C", 0.3269, 0.9956, 0.5834], ["C", 0.1648, 0.165, 0.58], ["C", 0.3328, 0.503, 0.5817], ["C", 0.4968, 0.8345, 0.5809], ["C", 0.4949, 0.333, 0.5837], ["C", 0.6646, 0.6668, 0.5799], ["C", 0.8311, 0.0016, 0.581], ["C", 0.6633, 0.1696, 0.5823], ["C", 0.829, 0.4997, 0.5836], ["C", 0.9972, 0.8335, 0.5833], ["C", 0.9982, 0.3306, 0.5801], ["Si", 0.1656, 0.6654, 0.5403], ["Si", 0.3315, 0.9989, 0.5412], ["Si", 0.1665, 0.1659, 0.5399], ["Si", 0.3337, 0.501, 0.5404], ["Si", 0.4992, 0.8334, 0.5401], ["Si", 0.4991, 0.3331, 0.5413], ["Si", 0.6663, 0.6662, 0.5399], ["Si", 0.8334, 0.0007, 0.5401], ["Si", 0.666, 0.1678, 0.5408], ["Si", 0.832, 0.4997, 0.5412], ["Si", 0.9996, 0.8333, 0.5411], ["Si", 0.9998, 0.3328, 0.5398], ["C", 0.1667, 0.5, 0.5267], ["C", 0.3333, 0.8333, 0.5267], ["C", 0.1667, 1.0, 0.5267], ["C", 0.3333, 0.3333, 0.5267], ["C", 0.5, 0.6667, 0.5267], ["C", 0.5, 0.1667, 0.5267], ["C", 0.6667, 0.5, 0.5267], ["C", 0.8333, 0.8333, 0.5267], ["C", 0.6667, 1.0, 0.5267], ["C", 0.8333, 0.3333, 0.5267], ["C", 0.0, 0.6667, 0.5267], ["C", 0.0, 0.1667, 0.5267], ["Si", 0.1667, 0.5, 0.4856], ["Si", 0.3333, 0.8333, 0.4856], ["Si", 0.1667, 1.0, 0.4856], ["Si", 0.3333, 0.3333, 0.4856], ["Si", 0.5, 0.6667, 0.4856], ["Si", 0.5, 0.1667, 0.4856], ["Si", 0.6667, 0.5, 0.4856], ["Si", 0.8333, 0.8333, 0.4856], ["Si", 0.6667, 1.0, 0.4856], ["Si", 0.8333, 0.3333, 0.4856], ["Si", 0.0, 0.6667, 0.4856], ["Si", 0.0, 0.1667, 0.4856], ["C", 0.1667, 0.6667, 0.4719], ["C", 0.3333, 0.0, 0.4719], ["C", 0.1667, 0.1667, 0.4719], ["C", 0.3333, 0.5, 0.4719], ["C", 0.5, 0.8333, 0.4719], ["C", 0.5, 0.3333, 0.4719], ["C", 0.6667, 0.6667, 0.4719], ["C", 0.8333, 0.0, 0.4719], ["C", 0.6667, 0.1667, 0.4719], ["C", 0.8333, 0.5, 0.4719], ["C", 0.0, 0.8333, 0.4719], ["C", 0.0, 0.3333, 0.4719], ["Si", 0.1667, 0.6667, 0.4309], ["Si", 0.3333, 0.0, 0.4309], ["Si", 0.1667, 0.1667, 0.4309], ["Si", 0.3333, 0.5, 0.4309], ["Si", 0.5, 0.8333, 0.4309], ["Si", 0.5, 0.3333, 0.4309], ["Si", 0.6667, 0.6667, 0.4309], ["Si", 0.8333, 0.0, 0.4309], ["Si", 0.6667, 0.1667, 0.4309], ["Si", 0.8333, 0.5, 0.4309], ["Si", 0.0, 0.8333, 0.4309], ["Si", 0.0, 0.3333, 0.4309], ["C", 1.0, 0.5, 0.4174], ["C", 0.1667, 0.8333, 0.4174], ["C", 0.0, 0.0, 0.4174], ["C", 0.1667, 0.3333, 0.4174], ["C", 0.3333, 0.6667, 0.4174], ["C", 0.3333, 0.1667, 0.4174], ["C", 0.5, 0.5, 0.4174], ["C", 0.6667, 0.8333, 0.4174], ["C", 0.5, 1.0, 0.4174], ["C", 0.6667, 0.3333, 0.4174], ["C", 0.8333, 0.6667, 0.4174], ["C", 0.8333, 0.1667, 0.4174], ["Si", 1.0, 0.5, 0.3763], ["Si", 0.1667, 0.8333, 0.3763], ["Si", 0.0, 0.0, 0.3763], ["Si", 0.1667, 0.3333, 0.3763], ["Si", 0.3333, 0.6667, 0.3763], ["Si", 0.3333, 0.1667, 0.3763], ["Si", 0.5, 0.5, 0.3763], ["Si", 0.6667, 0.8333, 0.3763], ["Si", 0.5, 1.0, 0.3763], ["Si", 0.6667, 0.3333, 0.3763], ["Si", 0.8333, 0.6667, 0.3763], ["Si", 0.8333, 0.1667, 0.3763], ["C", 0.1667, 0.6667, 0.3626], ["C", 0.3333, 0.0, 0.3626], ["C", 0.1667, 0.1667, 0.3626], ["C", 0.3333, 0.5, 0.3626], ["C", 0.5, 0.8333, 0.3626], ["C", 0.5, 0.3333, 0.3626], ["C", 0.6667, 0.6667, 0.3626], ["C", 0.8333, 0.0, 0.3626], ["C", 0.6667, 0.1667, 0.3626], ["C", 0.8333, 0.5, 0.3626], ["C", 0.0, 0.8333, 0.3626], ["C", 0.0, 0.3333, 0.3626], ["H", 0.1667, 0.6667, 0.3394], ["H", 0.3333, 0.0, 0.3394], ["H", 0.1667, 0.1667, 0.3394], ["H", 0.3333, 0.5, 0.3394], ["H", 0.5, 0.8333, 0.3394], ["H", 0.5, 0.3333, 0.3394], ["H", 0.6667, 0.6667, 0.3394], ["H", 0.8333, 0.0, 0.3394], ["H", 0.6667, 0.1667, 0.3394], ["H", 0.8333, 0.5, 0.3394], ["H", 0.0, 0.8333, 0.3394], ["H", 0.0, 0.3333, 0.3394], ["Si", 0.0016, 0.5011, 0.0009], ["Si", 0.1726, 0.8327, 0.0003], ["Si", 0.0109, 0.0012, 0.9994], ["Si", 0.1699, 0.3343, 0.0021], ["Si", 0.3303, 0.6575, 0.9985], ["Si", 0.334, 0.1698, 0.0016], ["Si", 0.5053, 0.4979, 0.0015], ["Si", 0.6731, 0.8317, 0.9972], ["Si", 0.4981, 0.0018, 0.9987], ["Si", 0.6724, 0.3354, 0.9993], ["Si", 0.8375, 0.6698, 0.9998], ["Si", 0.8377, 0.1733, 0.9976], ["C", 0.1696, 0.6655, 0.0135], ["C", 0.3346, 0.0015, 0.0141], ["C", 0.1678, 0.1677, 0.015], ["C", 0.3387, 0.4999, 0.0144], ["C", 0.5017, 0.8316, 0.0098], ["C", 0.5049, 0.3319, 0.0139], ["C", 0.6703, 0.6683, 0.0136], ["C", 0.8387, 0.0029, 0.0101], ["C", 0.6682, 0.1656, 0.0124], ["C", 0.8355, 0.5027, 0.0137], ["C", 0.0049, 0.833, 0.0134], ["C", 0.0018, 0.3343, 0.014], ["Si", 0.167, 0.6662, 0.0546], ["Si", 0.3334, 0.0003, 0.0548], ["Si", 0.1662, 0.1664, 0.0553], ["Si", 0.3344, 0.5004, 0.0549], ["Si", 0.5003, 0.8325, 0.0533], ["Si", 0.5012, 0.3327, 0.0548], ["Si", 0.6673, 0.6672, 0.0545], ["Si", 0.8343, 0.0009, 0.0533], ["Si", 0.6667, 0.1663, 0.0539], ["Si", 0.8334, 0.5007, 0.0546], ["Si", 0.001, 0.8331, 0.0545], ["Si", 0.9996, 0.3329, 0.0547], ["C", 0.1667, 0.5, 0.0682], ["C", 0.3333, 0.8333, 0.0682], ["C", 0.1667, 1.0, 0.0682], ["C", 0.3333, 0.3333, 0.0682], ["C", 0.5, 0.6667, 0.0682], ["C", 0.5, 0.1667, 0.0682], ["C", 0.6667, 0.5, 0.0682], ["C", 0.8333, 0.8333, 0.0682], ["C", 0.6667, 1.0, 0.0682], ["C", 0.8333, 0.3333, 0.0682], ["C", 0.0, 0.6667, 0.0682], ["C", 0.0, 0.1667, 0.0682], ["Si", 0.1667, 0.5, 0.1093], ["Si", 0.3333, 0.8333, 0.1093], ["Si", 0.1667, 1.0, 0.1093], ["Si", 0.3333, 0.3333, 0.1093], ["Si", 0.5, 0.6667, 0.1093], ["Si", 0.5, 0.1667, 0.1093], ["Si", 0.6667, 0.5, 0.1093], ["Si", 0.8333, 0.8333, 0.1093], ["Si", 0.6667, 1.0, 0.1093], ["Si", 0.8333, 0.3333, 0.1093], ["Si", 0.0, 0.6667, 0.1093], ["Si", 0.0, 0.1667, 0.1093], ["C", 0.1667, 0.6667, 0.123], ["C", 0.3333, 0.0, 0.123], ["C", 0.1667, 0.1667, 0.123], ["C", 0.3333, 0.5, 0.123], ["C", 0.5, 0.8333, 0.123], ["C", 0.5, 0.3333, 0.123], ["C", 0.6667, 0.6667, 0.123], ["C", 0.8333, 0.0, 0.123], ["C", 0.6667, 0.1667, 0.123], ["C", 0.8333, 0.5, 0.123], ["C", 0.0, 0.8333, 0.123], ["C", 0.0, 0.3333, 0.123], ["Si", 0.1667, 0.6667, 0.164], ["Si", 0.3333, 0.0, 0.164], ["Si", 0.1667, 0.1667, 0.164], ["Si", 0.3333, 0.5, 0.164], ["Si", 0.5, 0.8333, 0.164], ["Si", 0.5, 0.3333, 0.164], ["Si", 0.6667, 0.6667, 0.164], ["Si", 0.8333, 0.0, 0.164], ["Si", 0.6667, 0.1667, 0.164], ["Si", 0.8333, 0.5, 0.164], ["Si", 0.0, 0.8333, 0.164], ["Si", 0.0, 0.3333, 0.164], ["C", 1.0, 0.5, 0.1775], ["C", 0.1667, 0.8333, 0.1775], ["C", 0.0, 0.0, 0.1775], ["C", 0.1667, 0.3333, 0.1775], ["C", 0.3333, 0.6667, 0.1775], ["C", 0.3333, 0.1667, 0.1775], ["C", 0.5, 0.5, 0.1775], ["C", 0.6667, 0.8333, 0.1775], ["C", 0.5, 1.0, 0.1775], ["C", 0.6667, 0.3333, 0.1775], ["C", 0.8333, 0.6667, 0.1775], ["C", 0.8333, 0.1667, 0.1775], ["Si", 1.0, 0.5, 0.2186], ["Si", 0.1667, 0.8333, 0.2186], ["Si", 0.0, 0.0, 0.2186], ["Si", 0.1667, 0.3333, 0.2186], ["Si", 0.3333, 0.6667, 0.2186], ["Si", 0.3333, 0.1667, 0.2186], ["Si", 0.5, 0.5, 0.2186], ["Si", 0.6667, 0.8333, 0.2186], ["Si", 0.5, 1.0, 0.2186], ["Si", 0.6667, 0.3333, 0.2186], ["Si", 0.8333, 0.6667, 0.2186], ["Si", 0.8333, 0.1667, 0.2186], ["C", 0.1667, 0.6667, 0.2323], ["C", 0.3333, 0.0, 0.2323], ["C", 0.1667, 0.1667, 0.2323], ["C", 0.3333, 0.5, 0.2323], ["C", 0.5, 0.8333, 0.2323], ["C", 0.5, 0.3333, 0.2323], ["C", 0.6667, 0.6667, 0.2323], ["C", 0.8333, 0.0, 0.2323], ["C", 0.6667, 0.1667, 0.2323], ["C", 0.8333, 0.5, 0.2323], ["C", 0.0, 0.8333, 0.2323], ["C", 0.0, 0.3333, 0.2323], ["H", 0.1667, 0.6667, 0.2556], ["H", 0.3333, 0.0, 0.2556], ["H", 0.1667, 0.1667, 0.2556], ["H", 0.3333, 0.5, 0.2556], ["H", 0.5, 0.8333, 0.2556], ["H", 0.5, 0.3333, 0.2556], ["H", 0.6667, 0.6667, 0.2556], ["H", 0.8333, 0.0, 0.2556], ["H", 0.6667, 0.1667, 0.2556], ["H", 0.8333, 0.5, 0.2556], ["H", 0.0, 0.8333, 0.2556], ["H", 0.0, 0.3333, 0.2556], ["Si", 0.9295, 0.4177, 0.8822], ["O", 0.2693, 0.2087, 0.8738], ["O", 0.6486, 0.3393, 0.6346], ["O", 0.085, 0.0236, 0.6855], ["Si", 0.7713, 0.7509, 0.9413], ["O", 0.5214, 0.5389, 0.6311], ["O", 0.1946, 0.154, 0.7647], ["O", 0.2361, 0.5909, 0.8217], ["Si", 0.8469, 0.3575, 0.9491], ["Si", 0.2247, 0.7167, 0.6526], ["Si", 0.2155, 0.1183, 0.798], ["O", 0.2333, 0.6904, 0.772], ["O", 0.8724, 0.6843, 0.707], ["Nb", 0.4261, 0.1686, 0.8918], ["Si", 0.4391, 0.5461, 0.7276], ["O", 0.8603, 0.3991, 0.915], ["N", 0.6114, 0.5966, 0.7355], ["N", 0.2777, 0.0253, 0.922], ["Si", 0.6572, 0.3128, 0.6697], ["O", 0.2675, 0.2599, 0.8175], ["O", 0.0277, 0.2887, 0.6708], ["O", 0.8785, 0.8542, 0.9154], ["O", 0.9881, 0.4907, 0.9653], ["O", 0.1363, 0.1742, 0.9223], ["Si", 0.5611, 0.7821, 0.694], ["O", 0.9446, 0.2767, 0.8759], ["O", 0.6041, 0.7502, 0.7815], ["O", 0.8122, 0.4281, 0.8606], ["O", 0.092, 0.5566, 0.8722], ["O", 0.4753, 0.0061, 0.9635], ["O", 0.6559, 0.6189, 0.9206], ["O", 0.0664, 0.3068, 0.7766], ["Si", 0.239, 0.4721, 0.9433], ["O", 0.989, 0.4643, 0.6298], ["O", 0.9786, 0.0651, 0.8712], ["N", 0.3998, 0.6258, 0.7012], ["O", 0.5039, 0.0057, 0.6301], ["N", 0.3958, 0.9926, 0.8609], ["N", 0.6722, 0.9137, 0.8882], ["Si", 0.4825, 0.9882, 0.6647], ["O", 0.56, 0.1093, 0.9026], ["O", 0.3185, 0.8631, 0.6722], ["Nb", 0.0942, 0.4887, 0.7644], ["Nb", 0.4647, 0.0509, 0.8247], ["N", 0.2856, 0.4421, 0.744], ["O", 0.8421, 0.2088, 0.962], ["O", 0.7753, 0.4965, 0.7508], ["Si", 0.7295, 0.5447, 0.7204], ["O", 0.3726, 0.4867, 0.9235], ["O", 0.1942, 0.8333, 0.9648], ["O", 0.6866, 0.8109, 0.8398], ["Si", 0.8249, 0.5334, 0.7846], ["O", 0.9481, 0.4861, 0.7875], ["O", 0.6602, 0.7242, 0.6771], ["Si", 0.5129, 0.4759, 0.932], ["O", 0.136, 0.8862, 0.7351], ["O", 0.2783, 0.3394, 0.6817], ["O", 0.346, 0.08, 0.7986], ["O", 0.8353, 0.1807, 0.6296], ["Si", 0.6855, 0.775, 0.7499], ["O", 0.3979, 0.7168, 0.863], ["Nb", 0.1121, 0.2654, 0.8893], ["Si", 0.1523, 0.2674, 0.7515], ["O", 0.0081, 0.0298, 0.6303], ["O", 0.32, 0.1797, 0.9666], ["O", 0.6589, 0.1972, 0.8282], ["O", 0.7005, 0.3475, 0.9637], ["O", 0.8038, 0.6769, 0.6318], ["O", 0.1185, 0.414, 0.9178], ["O", 0.9216, 0.7929, 0.85], ["Si", 0.3305, 0.9234, 0.9426], ["O", 0.5007, 0.3339, 0.9167], ["O", 0.0441, 0.9988, 0.9645], ["O", 0.6263, 0.8472, 0.7265], ["O", 0.5309, 0.1481, 0.6777], ["N", 0.5064, 0.3061, 0.8524], ["O", 0.3255, 0.684, 0.6303], ["Si", 0.3584, 0.3427, 0.8471], ["O", 0.6509, 0.4222, 0.6948], ["O", 0.471, 0.5233, 0.8295], ["O", 0.1536, 0.5781, 0.6745], ["O", 0.6657, 0.8261, 0.6277], ["Nb", 0.1801, 0.4336, 0.6971], ["O", 0.0696, 0.2296, 0.7213], ["Si", 0.0029, 0.8121, 0.8193], ["O", 0.841, 0.6857, 0.9641], ["Nb", 0.5238, 0.7085, 0.8207], ["O", 0.5784, 0.9226, 0.6777], ["O", 0.5183, 0.4873, 0.9667], ["O", 0.1759, 0.3223, 0.6278], ["Nb", 0.8357, 0.8849, 0.8764], ["O", 0.4274, 0.8554, 0.8105], ["Si", 0.6742, 0.3551, 0.8387], ["Si", 0.1873, 0.0888, 0.9435], ["O", 0.1443, 0.7846, 0.8197], ["O", 0.7005, 0.4435, 0.8083], ["Nb", 0.4984, 0.9084, 0.889], ["O", 0.8968, 0.7023, 0.794], ["O", 0.3021, 0.1582, 0.6325], ["O", 0.1783, 0.3414, 0.9669], ["O", 0.3708, 0.826, 0.9211], ["Nb", 0.9972, 0.8858, 0.7171], ["Si", 0.6635, 0.688, 0.6431], ["Si", 0.2508, 0.7357, 0.8057], ["O", 0.8151, 0.3306, 0.6742], ["Nb", 0.1602, 0.1735, 0.6554], ["O", 0.8595, 0.8676, 0.748], ["Si", 0.9218, 0.3205, 0.6507], ["Si", 0.2379, 0.5672, 0.8579], ["N", 0.2536, 0.4177, 0.863], ["O", 0.0533, 0.4771, 0.7269], ["O", 0.3017, 0.6196, 0.9633], ["O", 0.1378, 0.7749, 0.6315], ["O", 0.6935, 0.8206, 0.9615], ["O", 0.0681, 0.9782, 0.8087]]}, "definitions": "The barrier for holes is the channel's valence edge less the insulator's, and that for electrons is the insulator's conduction edge less the channel's. By our own rule, the glass's valence edge passes over one filled level for every 20 anions, which in oxides usually puts it 0.2 to 0.7 eV under the highest, and with nitrogen can put it further. Its conduction edge passes over up to as many empty levels that are spread over fewer than ten atoms.", "run_times": ["r²SCAN and HSE06 on the channel's crystal (8 atoms): 8 s on 16 vCPUs (Intel Xeon).", "melt, quench and vibrations of the glass with PET-MAD, 6 runs (110 atoms): 2,064 to 2,409 s each on 4 vCPUs (AMD EPYC).", "r²SCAN relaxation of the glass in the DFT code, 6 runs (110 atoms): 165 to 883 s each on 16 vCPUs (AMD EPYC, Intel Xeon).", "levels of the glass in the DFT code, once with HSE06 and twice with dielectric-dependent PBE0, 6 runs (110 atoms): 174 to 503 s each on 16 vCPUs (AMD EPYC, Intel Xeon).", "melt and quench of the insulator on the channel with PET-MAD, 10 runs (283 atoms): 642 to 3,056 s each on 16 vCPUs (AMD EPYC, Intel Xeon).", "r²SCAN relaxation of the stack in the DFT code, 10 runs (379 atoms): 185 to 253 s each on 16 vCPUs (AMD EPYC)."]}